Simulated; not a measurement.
{"series": "Core levels of the products of the adsorption of ZnEt2 on amorphous Al₂O₃", "what_changes": "how the surface is ended", "about": "These values are gathered from the members' own records, and the series may have further members that aren't given here. A pair of members is compared in the methods that have both. The methods disagree on it if two put it in opposite orders, each by more than any stated margin, and it's otherwise too close to tell if one is within that margin. Signs are counted likewise. A percentage is null where the mean size is within the margin. Agreement between methods doesn't show that they're right.", "quantities": [{"quantity": "Zn 2p3/2 binding energy from the clean face's vacuum level, in eV", "methods_and_checks": ["Plane-wave PAW DFT in VASP 6.6.1, as the difference of total energies with and without a core hole, corrected on a surface for the hole's periodic images. Each functional takes the same structure, which r²SCAN+rVV10 in our DFT code relaxed, mostly from a learned potential's proposal. Each element's binding energies are tied to one measured line, so the functionals' agreement on their size shows little, and it's their changes between members that test them. The runs have a frozen core, and on our test molecules r²SCAN's 2p shifts of Al, Si, P and S were on average 6 to 7% larger than all-electron PySCF's, by up to 0.6 eV, and some metals' were off by as large a share or more. A small shift whose initial- and final-state parts nearly cancel can be off by a larger one. A member with unlike atoms of an element gives the sort that its note names. Unless the quantity names an element, that atom can be of another element from one member to the next, as the one that binds comes first. Outside metals each face has its own zero, its vacuum level, so a change of binding energy between faces includes that of their potentials, and spectra wouldn't show it as it stands. Members can differ in their site and coverage, and their own records have the known errors."], "members": [{"member": "bare amorphous Al₂O₃", "note": "2p3/2 of Zn in C2H5Zn, bonded to C, and to 2 O of the surface; its sort is unchecked against measurements", "r²SCAN": 1027.81, "HSE06": 1027.87, "PBEsol": 1027.71}, {"member": "amorphous Al₂O₃ with 7.2 OH per nm²", "note": "2p3/2 of Zn in C2H5Zn, bonded to C, and to 3 O of the surface; its sort is unchecked against measurements", "r²SCAN": 1026.8, "HSE06": 1026.86, "PBEsol": 1026.64}], "agreement": {"margin": 0.1, "all methods": {"on_each_member's_sign": {"agree": 2, "disagree": 0}, "on_each_pair's_order": {"agree": 1, "disagree": 0}}, "HSE06 against r²SCAN": {"on_each_member's_sign": {"agree": 2, "disagree": 0}, "on_each_pair's_order": {"agree": 1, "disagree": 0}, "mean_difference": 0.06, "mean_absolute_difference_as_percent_of_the_mean_size": 0.0, "mean_absolute_difference_in_changes_between_members_as_percent_of_their_mean_size": 0.0}, "PBEsol against r²SCAN": {"on_each_member's_sign": {"agree": 2, "disagree": 0}, "on_each_pair's_order": {"agree": 1, "disagree": 0}, "mean_difference": -0.13, "mean_absolute_difference_as_percent_of_the_mean_size": 0.0, "mean_absolute_difference_in_changes_between_members_as_percent_of_their_mean_size": 5.9}}}, {"quantity": "shift from free ZnEt2's Zn bonded to 2 C, in eV", "methods_and_checks": ["Plane-wave PAW DFT in VASP 6.6.1, as the difference of total energies with and without a core hole, corrected on a surface for the hole's periodic images. Each functional takes the same structure, which r²SCAN+rVV10 in our DFT code relaxed, mostly from a learned potential's proposal. Each element's binding energies are tied to one measured line, so the functionals' agreement on their size shows little, and it's their changes between members that test them. The runs have a frozen core, and on our test molecules r²SCAN's 2p shifts of Al, Si, P and S were on average 6 to 7% larger than all-electron PySCF's, by up to 0.6 eV, and some metals' were off by as large a share or more. A small shift whose initial- and final-state parts nearly cancel can be off by a larger one. A member with unlike atoms of an element gives the sort that its note names. Unless the quantity names an element, that atom can be of another element from one member to the next, as the one that binds comes first. Outside metals each face has its own zero, its vacuum level, so a change of binding energy between faces includes that of their potentials, and spectra wouldn't show it as it stands. Members can differ in their site and coverage, and their own records have the known errors."], "members": [{"member": "bare amorphous Al₂O₃", "note": "2p3/2 of Zn in C2H5Zn, bonded to C, and to 2 O of the surface; counted from free ZnEt2's Zn bonded to 2 C; its sort is unchecked against measurements", "r²SCAN": -0.6, "HSE06": -0.54, "PBEsol": -0.66}, {"member": "amorphous Al₂O₃ with 7.2 OH per nm²", "note": "2p3/2 of Zn in C2H5Zn, bonded to C, and to 3 O of the surface; counted from free ZnEt2's Zn bonded to 2 C; its sort is unchecked against measurements", "r²SCAN": -1.62, "HSE06": -1.55, "PBEsol": -1.72}], "agreement": {"margin": 0.1, "all methods": {"on_each_member's_sign": {"agree": 2, "disagree": 0}, "on_each_pair's_order": {"agree": 1, "disagree": 0}}, "HSE06 against r²SCAN": {"on_each_member's_sign": {"agree": 2, "disagree": 0}, "on_each_pair's_order": {"agree": 1, "disagree": 0}, "mean_difference": 0.065, "mean_absolute_difference_as_percent_of_the_mean_size": 5.9, "mean_absolute_difference_in_changes_between_members_as_percent_of_their_mean_size": 1.0}, "PBEsol against r²SCAN": {"on_each_member's_sign": {"agree": 2, "disagree": 0}, "on_each_pair's_order": {"agree": 1, "disagree": 0}, "mean_difference": -0.08, "mean_absolute_difference_as_percent_of_the_mean_size": 7.2, "mean_absolute_difference_in_changes_between_members_as_percent_of_their_mean_size": 3.9}}}, {"quantity": "C 1s binding energy from the clean face's vacuum level, in eV", "methods_and_checks": ["Plane-wave PAW DFT in VASP 6.6.1, as the difference of total energies with and without a core hole, corrected on a surface for the hole's periodic images. Each functional takes the same structure, which r²SCAN+rVV10 in our DFT code relaxed, mostly from a learned potential's proposal. Each element's binding energies are tied to one measured line, so the functionals' agreement on their size shows little, and it's their changes between members that test them. The runs have a frozen core, and on our test molecules r²SCAN's 2p shifts of Al, Si, P and S were on average 6 to 7% larger than all-electron PySCF's, by up to 0.6 eV, and some metals' were off by as large a share or more. A small shift whose initial- and final-state parts nearly cancel can be off by a larger one. A member with unlike atoms of an element gives the sort that its note names. Unless the quantity names an element, that atom can be of another element from one member to the next, as the one that binds comes first. Outside metals each face has its own zero, its vacuum level, so a change of binding energy between faces includes that of their potentials, and spectra wouldn't show it as it stands. Members can differ in their site and coverage, and their own records have the known errors."], "members": [{"member": "bare amorphous Al₂O₃", "note": "1s of C in C2H5, bonded to 2 H and C, and to Al of the surface; its sort is unchecked against measurements", "r²SCAN": 288.95, "HSE06": 289.03, "PBEsol": 289.05}, {"member": "amorphous Al₂O₃ with 7.2 OH per nm²", "note": "1s of C in C2H5, bonded to 2 H and C, and to Al of the surface; its sort is unchecked against measurements", "r²SCAN": 288.04, "HSE06": 288.1, "PBEsol": 288.17}], "agreement": {"margin": 0.1, "all methods": {"on_each_member's_sign": {"agree": 2, "disagree": 0}, "on_each_pair's_order": {"agree": 1, "disagree": 0}}, "HSE06 against r²SCAN": {"on_each_member's_sign": {"agree": 2, "disagree": 0}, "on_each_pair's_order": {"agree": 1, "disagree": 0}, "mean_difference": 0.07, "mean_absolute_difference_as_percent_of_the_mean_size": 0.0, "mean_absolute_difference_in_changes_between_members_as_percent_of_their_mean_size": 2.2}, "PBEsol against r²SCAN": {"on_each_member's_sign": {"agree": 2, "disagree": 0}, "on_each_pair's_order": {"agree": 1, "disagree": 0}, "mean_difference": 0.115, "mean_absolute_difference_as_percent_of_the_mean_size": 0.0, "mean_absolute_difference_in_changes_between_members_as_percent_of_their_mean_size": 3.3}}}, {"quantity": "shift from free ZnEt2's C bonded to 2 H, C and Zn, in eV", "methods_and_checks": ["Plane-wave PAW DFT in VASP 6.6.1, as the difference of total energies with and without a core hole, corrected on a surface for the hole's periodic images. Each functional takes the same structure, which r²SCAN+rVV10 in our DFT code relaxed, mostly from a learned potential's proposal. Each element's binding energies are tied to one measured line, so the functionals' agreement on their size shows little, and it's their changes between members that test them. The runs have a frozen core, and on our test molecules r²SCAN's 2p shifts of Al, Si, P and S were on average 6 to 7% larger than all-electron PySCF's, by up to 0.6 eV, and some metals' were off by as large a share or more. A small shift whose initial- and final-state parts nearly cancel can be off by a larger one. A member with unlike atoms of an element gives the sort that its note names. Unless the quantity names an element, that atom can be of another element from one member to the next, as the one that binds comes first. Outside metals each face has its own zero, its vacuum level, so a change of binding energy between faces includes that of their potentials, and spectra wouldn't show it as it stands. Members can differ in their site and coverage, and their own records have the known errors."], "members": [{"member": "bare amorphous Al₂O₃", "note": "1s of C in C2H5, bonded to 2 H and C, and to Al of the surface; counted from free ZnEt2's C bonded to 2 H, C and Zn; its sort is unchecked against measurements", "r²SCAN": -0.51, "HSE06": -0.44, "PBEsol": -0.56}, {"member": "amorphous Al₂O₃ with 7.2 OH per nm²", "note": "1s of C in C2H5, bonded to 2 H and C, and to Al of the surface; counted from free ZnEt2's C bonded to 2 H, C and Zn; its sort is unchecked against measurements", "r²SCAN": -1.42, "HSE06": -1.36, "PBEsol": -1.45}], "agreement": {"margin": 0.1, "all methods": {"on_each_member's_sign": {"agree": 2, "disagree": 0}, "on_each_pair's_order": {"agree": 1, "disagree": 0}}, "HSE06 against r²SCAN": {"on_each_member's_sign": {"agree": 2, "disagree": 0}, "on_each_pair's_order": {"agree": 1, "disagree": 0}, "mean_difference": 0.065, "mean_absolute_difference_as_percent_of_the_mean_size": 6.7, "mean_absolute_difference_in_changes_between_members_as_percent_of_their_mean_size": 1.1}, "PBEsol against r²SCAN": {"on_each_member's_sign": {"agree": 2, "disagree": 0}, "on_each_pair's_order": {"agree": 1, "disagree": 0}, "mean_difference": -0.04, "mean_absolute_difference_as_percent_of_the_mean_size": 4.1, "mean_absolute_difference_in_changes_between_members_as_percent_of_their_mean_size": 2.2}}}, {"quantity": "shift from free ZnEt2's C bonded to 3 H and C, in eV", "methods_and_checks": ["Plane-wave PAW DFT in VASP 6.6.1, as the difference of total energies with and without a core hole, corrected on a surface for the hole's periodic images. Each functional takes the same structure, which r²SCAN+rVV10 in our DFT code relaxed, mostly from a learned potential's proposal. Each element's binding energies are tied to one measured line, so the functionals' agreement on their size shows little, and it's their changes between members that test them. The runs have a frozen core, and on our test molecules r²SCAN's 2p shifts of Al, Si, P and S were on average 6 to 7% larger than all-electron PySCF's, by up to 0.6 eV, and some metals' were off by as large a share or more. A small shift whose initial- and final-state parts nearly cancel can be off by a larger one. A member with unlike atoms of an element gives the sort that its note names. Unless the quantity names an element, that atom can be of another element from one member to the next, as the one that binds comes first. Outside metals each face has its own zero, its vacuum level, so a change of binding energy between faces includes that of their potentials, and spectra wouldn't show it as it stands. Members can differ in their site and coverage, and their own records have the known errors."], "members": [{"member": "bare amorphous Al₂O₃", "note": "1s of C in C2H5, bonded to 3 H and C; counted from free ZnEt2's C bonded to 3 H and C; its sort is unchecked against measurements", "r²SCAN": -0.29, "HSE06": -0.25, "PBEsol": -0.35}, {"member": "amorphous Al₂O₃ with 7.2 OH per nm²", "note": "1s of C in C2H5, bonded to 3 H and C; counted from free ZnEt2's C bonded to 3 H and C; its sort is unchecked against measurements", "r²SCAN": -0.91, "HSE06": -0.89, "PBEsol": -0.94}], "agreement": {"margin": 0.1, "all methods": {"on_each_member's_sign": {"agree": 2, "disagree": 0}, "on_each_pair's_order": {"agree": 1, "disagree": 0}}, "HSE06 against r²SCAN": {"on_each_member's_sign": {"agree": 2, "disagree": 0}, "on_each_pair's_order": {"agree": 1, "disagree": 0}, "mean_difference": 0.03, "mean_absolute_difference_as_percent_of_the_mean_size": 5.0, "mean_absolute_difference_in_changes_between_members_as_percent_of_their_mean_size": 3.2}, "PBEsol against r²SCAN": {"on_each_member's_sign": {"agree": 2, "disagree": 0}, "on_each_pair's_order": {"agree": 1, "disagree": 0}, "mean_difference": -0.045, "mean_absolute_difference_as_percent_of_the_mean_size": 7.5, "mean_absolute_difference_in_changes_between_members_as_percent_of_their_mean_size": 4.8}}}, {"quantity": "shift from the substrate's own line, of a surface atom that the species has changed, in eV", "methods_and_checks": ["Plane-wave PAW DFT in VASP 6.6.1, as the difference of total energies with and without a core hole, corrected on a surface for the hole's periodic images. Each functional takes the same structure, which r²SCAN+rVV10 in our DFT code relaxed, mostly from a learned potential's proposal. Each element's binding energies are tied to one measured line, so the functionals' agreement on their size shows little, and it's their changes between members that test them. The runs have a frozen core, and on our test molecules r²SCAN's 2p shifts of Al, Si, P and S were on average 6 to 7% larger than all-electron PySCF's, by up to 0.6 eV, and some metals' were off by as large a share or more. A small shift whose initial- and final-state parts nearly cancel can be off by a larger one. A member with unlike atoms of an element gives the sort that its note names. Unless the quantity names an element, that atom can be of another element from one member to the next, as the one that binds comes first. Outside metals each face has its own zero, its vacuum level, so a change of binding energy between faces includes that of their potentials, and spectra wouldn't show it as it stands. Members can differ in their site and coverage, and their own records have the known errors."], "members": [{"member": "bare amorphous Al₂O₃", "note": "1s of surface O bonded to 2 Al, and to Zn of the species; its sort is unchecked against measurements", "r²SCAN": -0.52, "HSE06": -0.5, "PBEsol": -0.45}, {"member": "amorphous Al₂O₃ with 7.2 OH per nm²", "note": "1s of surface O bonded to 3 Al, and to Zn of the species; its sort is unchecked against measurements", "r²SCAN": -0.09, "HSE06": -0.08, "PBEsol": -0.05}], "agreement": {"margin": 0.1, "all methods": {"on_each_member's_sign": {"agree": 1, "disagree": 0, "too_close_to_tell": 1}, "on_each_pair's_order": {"agree": 1, "disagree": 0}}, "HSE06 against r²SCAN": {"on_each_member's_sign": {"agree": 1, "disagree": 0, "too_close_to_tell": 1}, "on_each_pair's_order": {"agree": 1, "disagree": 0}, "mean_difference": 0.015, "mean_absolute_difference_as_percent_of_the_mean_size": 4.9, "mean_absolute_difference_in_changes_between_members_as_percent_of_their_mean_size": 2.3}, "PBEsol against r²SCAN": {"on_each_member's_sign": {"agree": 1, "disagree": 0, "too_close_to_tell": 1}, "on_each_pair's_order": {"agree": 1, "disagree": 0}, "mean_difference": 0.055, "mean_absolute_difference_as_percent_of_the_mean_size": 18.0, "mean_absolute_difference_in_changes_between_members_as_percent_of_their_mean_size": 7.0}}}]}